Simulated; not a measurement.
{"formula": "SnGeO3", "space_group": "P2_1/c", "property": "relaxed structure and formation energy", "method": {"name": "r²SCAN+rVV10", "program": "dft", "known_error": "On layered crystals in our tests, it missed measured formation enthalpies by 0.08 eV per atom and volumes by 1.9% on average. Its competing phases and elements may have used any of our builds. Put on one zero, their energies agreed within 0.13 meV per atom in nine of ten, but about one magnetic run in fifty ended in another state."}, "notes": ["The values with spin–orbit coupling rest on a further run, with no atom moved. All the others leave it out.", "The hull is built from a list of measured and predicted phases of these elements, in the same method. Most of those were relaxed by a learned potential and then loosely by DFT, which in a few left the potential's cell as it was.", "A label such as O1 counts that element's sites, in the structure's order.", "The formation energy is relative to grey Sn, diamond Ge and O₂ molecules.", "The gap in r²SCAN+rVV10 is typically 20 to 30% too narrow, by our tests."], "caution": "Some of these results are doubtful; see the notes after them.", "values": {"formation_energy_eV_per_atom": -1.615, "energy_above_hull_meV_per_atom": 128, "cohesive_energy_eV_per_atom": 4.83, "band_gap_eV": 2.19, "gap_is_direct": false, "least_direct_gap_eV": 2.3, "density_g_per_cm3": 4.53, "volume_Å3_per_atom": 17.54, "magnetic_order": "none", "formation_energy_with_spin_orbit_eV_per_atom": -1.609, "band_gap_with_spin_orbit_eV": 2.18, "least_direct_gap_with_spin_orbit_eV": 2.29, "dimensions_of_bonding": 2, "is_polar": false, "nearest_neighbours_Å": {"Ge–O": 1.75, "Sn–O": 2.15}, "neighbours": {"Sn": "4 O at 2.15 to 2.45 Å [SnO₄, all to one side, with angles of 70 to 139°]", "Ge": "4 O (1 at 1.75, 2 at 1.76 and 1 at 1.77 Å) [GeO₄ tetrahedron]", "O1": "1 Ge at 1.76 Å and 2 Sn at 2.15 and 2.45 Å", "O2": "1 Ge at 1.75 Å and 2 Sn at 2.17 and 2.29 Å", "O3": "2 Ge at 1.76 and 1.77 Å (111° apart)"}, "shortest_distances_of_other_pairs_Å": {"Ge–Ge": 2.91, "Sn–Ge": 3.29, "Sn–Sn": 3.65}, "lowest_mixture_of_other_formulas": [{"formula": "SnO2", "space_group": "P4_2/mnm", "share_of_atoms": 0.6, "formation_energy_eV_per_atom": -1.953, "structure_is_from": "the Materials Project"}, {"formula": "GeO2", "space_group": "P4_2/mnm", "share_of_atoms": 0.3, "formation_energy_eV_per_atom": -1.903, "structure_is_from": "the Materials Project"}, {"formula": "Ge", "share_of_atoms": 0.1}], "energy_above_that_mixture_meV_per_atom": 128}, "structure": {"cell": {"a": 6.874, "b": 9.084, "c": 5.8, "beta": 104.42}, "sites": [["Sn", "4e", 0.1307, 0.0793, 0.2857], ["Ge", "4e", 0.2852, 0.7367, 0.5172], ["O", "4e", 0.1024, 0.6236, 0.9642], ["O", "4e", 0.1573, 0.5687, 0.4745], ["O", "4e", 0.435, 0.7427, 0.8121]], "relaxed_in": "r²SCAN+rVV10", "before_relaxation": {"source": "a calculated one from the Alexandria database", "space_group": "P2_1/c", "cell": {"a": 7.104, "b": 9.642, "c": 5.906, "beta": 102.65}, "sites": [["Sn", "4e", 0.1319, 0.0688, 0.2833], ["Ge", "4e", 0.264, 0.7398, 0.5103], ["O", "4e", 0.0903, 0.6242, 0.9648], ["O", "4e", 0.1434, 0.5782, 0.475], ["O", "4e", 0.4103, 0.7433, 0.7994]]}}, "notes_on_the_results": {"notes": ["DFT reaches this structure both by itself and after a learned potential has taken the relaxation's first steps. No distortion of lower symmetry was looked for, except any that an order of spins or orbitals brings, so the crystal may be unstable against one.", "In a separate calculation of its elastic constants at 0 K, a strain lowered the structure's energy, so it came out mechanically unstable. These values are for it undistorted.", "Through its 4 O, Sn shares edges with 2 Sn, and corners with 4 Ge. Through its 4 O, Ge shares corners with 4 Sn and 2 Ge (Ge–O–Ge 111°).", "The strongest bonds, judged by their lengths, form layers, and the shortest contact between those is Sn–O at 3.56 Å.", "Another structure of this formula, one from OQMD in space group R-3, lies 106 meV per atom below the crystal. That structure has a formation energy of −1.720 eV per atom and 14.6 Å³ per atom, and is listed with 10 atoms in its primitive cell. On its own mesh of k-points, that structure's gap is 2.3 eV in r²SCAN+rVV10.", "No moments survive from a start with parallel spins.", "The band gap is indirect, from Γ to the zone-boundary point k = (0.5, 0, 0). The least direct gap lies at the zone-boundary point k = (0.5, 0, 0). Here k is in the reciprocal axes of the conventional cell."]}, "run_times": {"relaxation_and_ground_state": ["The learned potential PET-MAD, first guess at the structure, which DFT may not use (20 atoms): 17 s on 4 vCPUs (AMD EPYC).", "r²SCAN+rVV10 single point, 2 runs (20 atoms, 24 k-points, spin-polarised): 8 to 9 s each on 16 vCPUs (AMD EPYC).", "r²SCAN+rVV10 single point (20 atoms, 20 k-points): 13 s on 4 vCPUs (AMD EPYC).", "r²SCAN+rVV10 relaxation, 4 runs (20 atoms): from 12 s (20 k-points, 6 steps) to 18 s (24 k-points, 10 steps) on 16 vCPUs (AMD EPYC), summing to 59 s.", "r²SCAN+rVV10 single point with band energies, 2 runs (20 atoms, 36 k-points): 6 s (bands at 10 k-points) and 11 s (bands at 77 k-points) on 16 vCPUs (AMD EPYC).", "r²SCAN+rVV10+SOC single point with band energies (20 atoms, 20 k-points, bands at 14 k-points): 19 s on 16 vCPUs (AMD EPYC).", "Together these used 32 vCPU-minutes."]}}